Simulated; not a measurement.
{"title": "Selective deposition: a molecule's loss from a full layer of BuSH [butanethiol] on amorphous WO₃ with 4.1 OH per nm² (a model of tungsten's native oxide), by H₂O [water]", "notation": "A star marks what is bound to the surface. Where an atom or a bond is called the face's, it may be the layer's.", "scope": "Only a few sorts of loss were searched, and “the by-product” is whatever leaves the layer. No other isomer of what leaves was searched.", "series": [{"series": "Selective deposition: a molecule's loss from a layer of BuSH [butanethiol] on each surface, by H₂O [water]", "what_changes": "the surface"}, {"series": "Selective deposition: a molecule's loss from a layer of each inhibitor on amorphous WO₃ with 4.1 OH per nm² (a model of tungsten's native oxide), by H₂O [water]", "what_changes": "the inhibitor"}, {"series": "Selective deposition: a molecule's loss from a layer of BuSH [butanethiol] on amorphous WO₃ with 4.1 OH per nm² (a model of tungsten's native oxide), by each co-reactant", "what_changes": "the co-reactant"}], "method": {"slab": "The slab is a free film of fixed area, which a learned potential quenched from the melt, gave three split water molecules on top, and annealed. r²SCAN+rVV10 then relaxed it, and found no lower form in three anneals of 2 ps from 700 K. Its lower part is held, and its back is bare. It carries a layer of C₄H₉S from BuSH, held by S–W bonds, in place of some of the face's OH (BuSH + OH* → C₄H₉S* + H₂O), with 6 in the cell, or 4.1 per nm². Learned potentials proposed that packing, and it's full by our own criterion. For each sort of loss up to three molecules were tried, from the half that the potential finds better held (or the nearest pairs, for a disulfide), and the easiest is given. A weaker one may go sooner, and the last ones later. For this record DFT relaxed all but the 41 held atoms of the slab's 177 (W₂₄C₂₄H₅₄S₆O₆₉), in a periodic cell of 13.00 by 13.00 Å at 120° (1.46 nm²) that is 32.5 Å high.", "dft": "Plane-wave PAW DFT, with a cutoff of 540 eV (around which the plane waves fade out), the Γ point alone, Gaussian smearing of 0.01 eV and a dipole correction. Each gas is one molecule in a box, at the same cutoff. Structures were converged on r²SCAN+rVV10's own forces, to 0.03 eV/Å unless a doubt says otherwise, by our optimiser, in which a learned potential only chooses the next point. Each energy is then a single point with a search for lower electronic states, magnetic ones included. The values in HSE06-D3(BJ), optB88-vdW, rev-vdW-DF2 and ωB97M-V are such single points on r²SCAN+rVV10's structures, and not those methods' own minima or saddles. ωB97M-V was run only where r²SCAN+rVV10 gives the slab a gap of over 1.2 eV in all the states concerned.", "search_for_poses": "The bound state is the lowest unreacted one that the searches for reactions met, so only places near the reacting sites were tried.", "search_for_reactions": "The sorts of reaction were chosen by rule, from the molecule's groups and the face's sites. Each was searched with the potential PET-MAD (PET-MAD-S 1.6, learned from r²SCAN without spin), with D3(BJ) added, from many docked starts at a few sites of each kind, by climbing from half-made bonds and by driving them. DFT followed the likeliest paths of the likeliest sorts, going by their tops and by how firmly their products are held. A product is its own path's, where one was joined, and a lower one may lie at another site. No barrier was searched for between the gas, the bound state and a path's own start. A lower path, or another reaction altogether, may exist.", "warnings": "The optimiser's points go through the program's interface for dynamics, which can warn of a trajectory's energy whenever the search jumps to an unrelated structure. A real change of electronic state at a given structure shows against its single point, and is then listed as a doubt.", "states": "All of these are r²SCAN+rVV10's, unless a key names another method. An atom's number is its place in the cell, and a bonded neighbour is any atom within about 1.3 times the sum of the covalent radii, which at a saddle can be a mere contact. An imaginary wavenumber is from DFT's curvature along a direction that the optimiser's model gave, so its size is a lower limit. A slab's gap and edges are those of the whole thin slab at its k-points, surface states and underside included, so they aren't the material's own. Where a molecule has no bound empty level, its LUMO is a state of its box. The dipole is the whole cell's, and is positive where its positive end is on top. Positions are those of the molecule and the atoms that hold it, with the vacuum along +z."}, "known_errors": ["This method's transition states missed our check against measurements: r²SCAN+rVV10 put 18 of 19, mostly of small molecules on silicon and metals, lower against the gas than experiments do, and was off by 0.38 eV on average (76% of their mean size, or 3.7 decades in a rate at 250 °C), and rev-vdW-DF2 by 0.30 eV (59%). A second check judged r²SCAN+rVV10's mean errors by pass marks that we fixed beforehand. Its measurements are mostly of small molecules, and its desorptions mostly of weakly bound ones, near 200 K. The 55 free-energy barriers to desorption from metals were 22% off, mostly too high, which passes, but is no better than guessing one value for all (rev-vdW-DF2 was 30% off, mostly too low, and misses). Without Au and Ag r²SCAN+rVV10's error is 32%, which would miss. The 31 on bare oxides and graphite were 18% off, which passes (rev-vdW-DF2 was 29% off, and misses). The 20 prefactors of desorption were 1.5 decades off, mostly too high, which only just passes, but is no better than guessing one value for all. The 16 free-energy barriers to a first reaction on metals were 26% off, mostly too low, which misses (rev-vdW-DF2 was 26% off, mostly too low, and misses). The 14 free-energy barriers to a layer's decomposition on metals were 51% off, mostly too high, which misses, and is no better than guessing one value for all (rev-vdW-DF2 was 50% off, and misses). The worst was four times too high, in a perfect layer that left its fragments no free site, and 3 more layers gave no value. The 10 chances that a precursor reacts at a collision were 4.2 decades off, too high in 8, which misses, and is no better than guessing one value for all (rev-vdW-DF2 was 4.0 decades off, too high in 8, and misses). About half of those references are our estimates from the dose that saturates a face, whereas the calculation is for its best site. The 12 chances that H₂ or CH₄ reacts at a collision with a metal were 1.6 decades off, too high in 12, which passes (rev-vdW-DF2 was 1.0 decades off, too high in 10, and passes). The 43 full layers' densities were 27% off, which misses. On metals the outcome was right for 42 of 43 molecules that react on heating, and 18 of 27 that leave whole, which misses. Another 5 of its slowest cases hadn't ended. No rate was checked for a precursor of Mo, Ru or Hf, on a native oxide, or for any precursor on a layer.", "Outside the rates, energies are electronic ones, extrapolated to no smearing, with no zero-point, thermal or entropy terms and no spin–orbit coupling. They hold for this slab and coverage, and the slab's size wasn't varied for this case.", "The layer is one small, perfect patch, and its neighbours' rearranging adds noise to every energy. A molecule beside a gap, a step or an earlier loss may go much sooner. One that has made further bonds to the face or to its neighbours, which this layer leaves out, may go much later.", "These are calculated steps on ideal slabs, and no forecast of whether or where a film grows, even where the methods agree. A rule that we built on such steps called 22 of 50 published cases of selective deposition rightly (44%), where always saying “no selectivity” gets 25."], "doubts": ["This is one patch of 1.5 nm² of one glass, whose sites differ from each other and from other patches'. All of its W is W(VI), where a real native oxide has lower oxides and the metal beneath it, which can take or give electrons.", "Some of these results are doubtful; see the notes after them."], "binding": {"value": {"quantity": "adsorption energy, which is negative where it binds. With its sign turned it's the barrier to desorption, if none lies in the way of adsorption", "eV": {"r²SCAN+rVV10": -0.53, "HSE06-D3(BJ)": -0.41, "optB88-vdW": -0.55, "rev-vdW-DF2": -0.48, "ωB97M-V": -0.46}, "agreement": "The slab's 5 methods with dispersion agree on the sign, and span 0.14 eV, or 26% of r²SCAN+rVV10's value."}, "held_by": "1 hydrogen bond between its H and the face's O and 1 hydrogen bond between its H and the face's S", "shortest_distances_Å": {"its H to the face's O": 2.04, "its H to the face's S": 2.54}, "states": {"the surface alone": {"bonded_neighbours_Å": {"O53": "W16 1.70", "S98": "C97 1.82, W36 2.38"}, "bader_charges_e": {"O53": -0.86, "S98": -0.35}, "gap_eV": {"r²SCAN+rVV10": 1.29, "HSE06-D3(BJ)": 1.97}, "band_edges_from_the_vacuum_eV": {"r²SCAN+rVV10": {"highest_filled": -5.44, "lowest_empty": -4.15}, "HSE06-D3(BJ)": {"highest_filled": -5.9, "lowest_empty": -3.93}}, "dipole_e_Å": 1.38}, "the free molecule": {"bonded_neighbours_Å": {"O178": "H179 0.96, H180 0.96", "H179": "O178 0.96", "H180": "O178 0.96"}, "bader_charges_e": {"O178": -1.13, "H179": 0.57, "H180": 0.57}, "homo_lumo_gap_eV": {"r²SCAN+rVV10": 7.22, "HSE06-D3(BJ)": 7.97}}, "the bound molecule": {"bonded_neighbours_Å": {"O53": "W16 1.71", "S98": "C97 1.83, W36 2.38", "O178": "H180 0.97, H179 0.97", "H179": "O178 0.97", "H180": "O178 0.97"}, "bader_charges_e": {"O53": -0.9, "S98": -0.39, "O178": -1.19, "H179": 0.6, "H180": 0.58, "sum over the atoms from the gas": -0.01}, "gap_eV": {"r²SCAN+rVV10": 1.32, "HSE06-D3(BJ)": 1.99}, "dipole_e_Å": 1.2}}, "vibrations": {"method": "r²SCAN+rVV10, harmonic, with imaginary wavenumbers written as negative", "moving_atoms": "H2O2", "zero_point_energy_less_the_reactants_eV": 0.07, "wavenumbers_per_cm": [3779, 3706, 1660, 941, 429, 321, 261, 255, 231, 135, 105, 60]}, "positions_Å": "W16 11.83 0.35 15.66; W36 6.84 1.83 14.34; O53 11.47 0.81 17.27; C97 6.14 1.94 17.73; S98 7.27 1.09 16.57; O178 9.24 -0.53 18.71; H179 9.99 0.00 18.42; H180 8.67 -0.53 17.93"}, "notes_on_the_binding": ["HSE06-D3(BJ)'s values are less sure, since the program warned of the surface alone and the bound molecule (dispersion reference change)."], "reactions": [{"sort": "the group's replacement by the co-reactant", "equation": "C₄H₉S* + H₂O → BuSH + OH*", "outcome": "DFT's search first gave no path. All the structures that it had calculated, on any proposed path, were then linked to their near neighbours. The top that is given is the highest structure on the lowest such chain from the whole molecule to a product of this sort, perhaps at another site. That product is the one given on the surface. The products apart are the first search's, at the same site. Any doubts or notes on a saddle or a path are the first search's.", "doubts": ["Its top is the highest structure on the lowest way through all that DFT's search calculated, and may be no true saddle."], "values": [{"quantity": "barrier, from the bound molecule to the approximate top", "eV": {"r²SCAN+rVV10": 1.46, "HSE06-D3(BJ)": 1.38, "optB88-vdW": 1.46, "rev-vdW-DF2": 1.44}, "agreement": "The slab's 4 methods with dispersion span 0.08 eV, or 5% of r²SCAN+rVV10's value."}, {"quantity": "energy of the approximate top, from the reactants apart", "eV": {"r²SCAN+rVV10": 0.94, "HSE06-D3(BJ)": 0.98, "optB88-vdW": 0.91, "rev-vdW-DF2": 0.96}, "agreement": "The slab's 4 methods with dispersion agree on the sign, and span 0.07 eV, or 7% of r²SCAN+rVV10's value."}, {"quantity": "reaction energy with all the products on the surface, from the reactants apart", "eV": {"r²SCAN+rVV10": -0.64, "HSE06-D3(BJ)": -0.35, "optB88-vdW": -0.62, "rev-vdW-DF2": -0.59, "ωB97M-V": -0.62}, "agreement": "The slab's 5 methods with dispersion agree on the sign, and span 0.29 eV, or 45% of r²SCAN+rVV10's value."}, {"quantity": "reaction energy with the by-product in the gas, from the reactants apart", "eV": {"r²SCAN+rVV10": -0.08, "HSE06-D3(BJ)": 0.11, "optB88-vdW": 0.16, "rev-vdW-DF2": 0.0, "ωB97M-V": -0.07}, "agreement": "The slab's 5 methods with dispersion disagree on the sign, and span 0.24 eV, about a value near zero."}, {"quantity": "desorption energy of the by-product, which includes the surface's relaxation afterwards, with no barrier searched for", "eV": {"r²SCAN+rVV10": 0.55, "HSE06-D3(BJ)": 0.46, "optB88-vdW": 0.78, "rev-vdW-DF2": 0.59, "ωB97M-V": 0.55}, "agreement": "The slab's 5 methods with dispersion agree on the sign, and span 0.32 eV, or 58% of r²SCAN+rVV10's value."}], "notes": ["HSE06-D3(BJ)'s values are less sure, since the program warned of the surface before the step, the adsorbed complex, the surface after the step, the approximate top and the products together on the surface (dispersion reference change)."], "states": [{"state": "the approximate top", "lengths_Å": {"H179–S140": 2.53, "O178–W70": 3.31, "O178–H179": 0.96, "S140–W70": 2.46}, "bonded_neighbours_Å": {"W70": "O37 1.76, O7 1.86, O87 1.93, O76 2.02, O6 2.12, S140 2.46", "S140": "C139 1.83, W70 2.46", "O178": "H179 0.96, H180 0.97", "H179": "O178 0.96"}, "bader_charges_e": {"W70": 2.95, "S140": -0.41, "O178": -1.18, "H179": 0.57}, "gap_eV": {"r²SCAN+rVV10": 0.97, "HSE06-D3(BJ)": 1.61}, "dipole_e_Å": 1.23}, {"state": "the surface after the step", "is": "a minimum", "lengths_Å": {"O178–W70": 1.86}, "bonded_neighbours_Å": {"W70": "O37 1.75, O7 1.82, O178 1.86, O87 1.94, O76 2.11, O6 2.12", "O178": "H180 0.98, W70 1.86"}, "bader_charges_e": {"W70": 3.15, "O178": -1.14}, "gap_eV": {"r²SCAN+rVV10": 1.4, "HSE06-D3(BJ)": 2.08}, "band_edges_from_the_vacuum_eV": {"r²SCAN+rVV10": {"highest_filled": -5.68, "lowest_empty": -4.27}, "HSE06-D3(BJ)": {"highest_filled": -6.15, "lowest_empty": -4.06}}, "dipole_e_Å": 1.26, "other_bonds_since_the_reactants": "W54–O76 parted"}, {"state": "the products together on the surface", "bonded_neighbours_Å": {"W70": "O37 1.75, O7 1.81, O178 1.86, O87 1.95, O6 2.13, O76 2.18", "S140": "H179 1.35, C139 1.82", "O178": "H180 0.98, W70 1.86", "H179": "S140 1.35"}, "bader_charges_e": {"W70": 3.13, "S140": -0.03, "O178": -1.15, "H179": -0.01}, "gap_eV": {"r²SCAN+rVV10": 1.35, "HSE06-D3(BJ)": 2.02}, "dipole_e_Å": 1.4}], "positions_Å": {"the approximate top": "O6 12.44 4.24 14.62; O7 9.66 5.46 14.47; O37 8.93 2.77 14.72; W70 10.38 3.77 14.76; O76 11.47 2.10 15.06; O87 10.65 3.76 12.84; C136 11.98 2.27 21.39; C137 12.10 3.54 20.55; C138 11.33 3.40 19.24; C139 11.50 4.64 18.39; S140 10.47 4.95 16.91; H141 10.93 2.10 21.67; H142 12.31 1.40 20.83; H143 12.56 2.33 22.31; H144 13.16 3.75 20.34; H145 11.73 4.40 21.11; H146 11.67 2.52 18.70; H147 10.28 3.23 19.46; H148 12.54 4.76 18.09; H149 11.24 5.53 18.99; O178 9.54 2.08 17.48; H179 9.07 2.91 17.39; H180 8.91 1.42 17.16", "the surface after the step": "O6 12.32 4.09 14.64; O7 9.70 5.43 14.57; O37 8.73 2.83 14.40; W70 10.23 3.69 14.65; O76 11.10 1.78 14.55; O87 10.65 3.72 12.75; O178 10.45 3.54 16.48; H180 10.74 2.75 16.98"}}], "rates": {"about": "Rates are by transition-state theory, from each named method's energies on r²SCAN+rVV10's structures, with a value for each temperature. The spread is the range of the methods' logarithms. rev-vdW-DF2 and optB88-vdW are close kin, so their agreement shows little. Gases are ideal, with their translation, rigid rotation, symmetry number and spin. Calculated vibrations are r²SCAN+rVV10's harmonic ones, of the whole molecule and of the surface's light atoms that it engages. A small imaginary one counts as real, and any under 50 cm⁻¹ is raised to that. Estimated vibrations come from a rule of ours, which turns a gas's rigid motions into soft vibrations and is fitted to calculated ones, so their prefactors are only typical ones. On 919 calculated states, most of them outside that fit, it misses the free energy's thermal part by 12% on average (about 13-fold in a rate at 280 °C), and by far more with bulky ligands, so it's shifted to match a like calculated state where there is one. Every site is taken to cover 0.2 nm², to match the calculated one, to ignore its neighbours and to trap each molecule that strikes it while it's empty. Desorption follows from that by detailed balance. “At once” marks a constant over kT/h, about 10¹³ s⁻¹, where this theory fails and no spread is given. A reaction's rate is how fast an unreacted site is converted for good, if that were its only reaction. A layer's group that leaves as a molecule counts as lost only once it's in the gas. The rate includes the wait for a molecule, so it can't exceed the collisions, and methods that all reach that limit may still differ on the barrier. Tunnelling, other conformers and a weakly bound molecule's free gliding are left out, so the spread isn't the whole error. These are single steps on an ideal face, and not rates of growth. An estimate of a top's vibrations is raised by 0.18 eV at 500 K, which is the median excess of the calculated ones in like losses.", "celsius": [150, 250, 350, 450], "gas_pressure_Pa": 10, "log10_collisions_with_a_site_per_second": [4.8, 4.7, 4.7, 4.7], "the_whole_molecule": {"vibrations": "calculated", "entropy_of_adsorption_J_per_mol_K_at_250_C_and_1_bar": -120, "desorption": {"log10_prefactor_per_second_at_250_C": 14.8, "arrhenius_activation_energy_eV_at_250_C": {"r²SCAN+rVV10": 0.42, "rev-vdW-DF2": 0.37, "optB88-vdW": 0.44, "HSE06-D3(BJ)": 0.3, "ωB97M-V": 0.35}, "log10_rate_constant_per_second": {"r²SCAN+rVV10": [9.8, 10.8, 11.4, 11.8], "rev-vdW-DF2": [10.4, 11.2, 11.8, 12.2], "optB88-vdW": [9.5, 10.5, 11.2, 11.7], "HSE06-D3(BJ)": [11.2, 11.9, 12.4, 12.7], "ωB97M-V": [10.7, 11.5, 12.0, 12.3], "spread": [1.7, 1.4, 1.2, 1.0]}}, "log10_share_of_sites_taken_if_it_did_not_react": {"r²SCAN+rVV10": [-5.0, -6.0, -6.7, -7.2], "rev-vdW-DF2": [-5.6, -6.5, -7.1, -7.5], "optB88-vdW": [-4.7, -5.8, -6.5, -7.0], "HSE06-D3(BJ)": [-6.4, -7.2, -7.7, -8.0], "ωB97M-V": [-5.9, -6.7, -7.3, -7.7], "spread": [1.7, 1.4, 1.2, 1.0]}}, "reactions": [{"equation": "C₄H₉S* + H₂O → BuSH + OH*", "note": "An approximate top stands in for its transition state, so its rate is rough.", "vibrations": "calculated and estimated", "over_its_transition_state_from_the_bound_molecule": {"log10_prefactor_per_second_at_250_C": 11.8, "arrhenius_activation_energy_eV_at_250_C": {"r²SCAN+rVV10": 1.52, "rev-vdW-DF2": 1.49, "optB88-vdW": 1.51, "HSE06-D3(BJ)": 1.44}, "log10_rate_constant_per_second": {"r²SCAN+rVV10": [-6.3, -2.9, -0.5, 1.2], "rev-vdW-DF2": [-6.0, -2.6, -0.3, 1.4], "optB88-vdW": [-6.3, -2.8, -0.5, 1.2], "HSE06-D3(BJ)": [-5.4, -2.1, 0.1, 1.8], "spread": [0.9, 0.8, 0.6, 0.6]}}, "log10_reverse_rate_constant_per_second": {"r²SCAN+rVV10": [-8.6, -4.7, -2.1, -0.1], "rev-vdW-DF2": [-8.3, -4.5, -1.9, 0.1], "optB88-vdW": [-8.1, -4.3, -1.7, 0.2], "HSE06-D3(BJ)": [-5.7, -2.3, -0.1, 1.6], "spread": [2.9, 2.4, 2.0, 1.7]}, "desorption_of_its_by_product": {"log10_prefactor_per_second_at_250_C": 16.4, "arrhenius_activation_energy_eV_at_250_C": {"r²SCAN+rVV10": 0.44, "rev-vdW-DF2": 0.48, "optB88-vdW": 0.67, "ωB97M-V": 0.45}, "log10_rate_constant_per_second": {"r²SCAN+rVV10": [11.1, 12.2, 12.8, "at once"], "rev-vdW-DF2": [10.7, 11.8, 12.5, 13.0], "optB88-vdW": [8.4, 10.0, 11.0, 11.7], "HSE06-D3(BJ)": [12.3, "at once", "at once", "at once"], "ωB97M-V": [11.1, 12.1, 12.8, "at once"], "spread": [3.9, null, null, null]}}, "log10_chance_that_a_colliding_molecule_reacts_before_it_leaves": {"r²SCAN+rVV10": [-16.1, -13.6, -11.9, -10.6], "rev-vdW-DF2": [-16.4, -13.8, -12.1, -10.8], "optB88-vdW": [-15.8, -13.4, -11.7, -10.4], "HSE06-D3(BJ)": [-16.6, -14.0, -12.2, -10.9], "spread": [0.8, 0.6, 0.5, 0.5]}, "log10_rate_per_site_per_second": {"r²SCAN+rVV10": [-11.3, -8.9, -7.2, -6.0], "rev-vdW-DF2": [-11.6, -9.1, -7.4, -6.1], "optB88-vdW": [-11.0, -8.6, -7.0, -5.8], "HSE06-D3(BJ)": [-11.8, -9.3, -7.5, -6.2], "spread": [0.8, 0.7, 0.5, 0.4]}}]}, "notes_on_the_results": {"doubts": ["The layer is crowded, in that its weakest molecule gains 0.5 eV less than a lone one in r²SCAN+rVV10. Any one molecule's loss can relieve that, so a fast loss may only thin the layer.", "D3's coefficients for W switch near these structures, by a step of about 0.14 eV for each such atom, so HSE06-D3(BJ)'s values are less sure."]}, "run_times": ["r²SCAN+rVV10 relaxation, with the learned potential PET-MAD choosing the steps, 7 runs (165 to 180 atoms): 126 to 573 s each on 16 vCPUs (AMD EPYC, Intel Xeon).", "r²SCAN+rVV10 single point, with a search for lower electronic states, 9 runs (165 to 180 atoms): 203 to 977 s each on 16 vCPUs (AMD EPYC, Intel Xeon).", "r²SCAN+rVV10 relaxation of a molecule in the DFT code, with the learned potential PET-MAD choosing the steps, 2 runs (3 to 15 atoms): 14 to 112 s each on 8 vCPUs (AMD EPYC, Intel Xeon).", "r²SCAN+rVV10 single point of a molecule in the DFT code, with a search for lower electronic states, 2 runs (3 to 15 atoms): 15 to 139 s each on 8 vCPUs (AMD EPYC, Intel Xeon).", "search for the step's paths with the learned potential PET-MAD and D3(BJ) (180 atoms): 5,060 s on 32 vCPUs (Intel Xeon).", "r²SCAN+rVV10 search for saddles and their ends in the DFT code, with the learned potential PET-MAD choosing the steps (180 atoms): 9,984 s on 16 vCPUs (AMD EPYC).", "search for the lowest product with the learned potential PET-MAD and D3(BJ) (180 atoms): 812 s on 32 vCPUs (AMD EPYC).", "r²SCAN+rVV10 search near a path's top in the DFT code, with the learned potential PET-MAD choosing the steps (180 atoms): 381 s on 16 vCPUs (AMD EPYC).", "rev-vdW-DF2 single point, with a search for lower electronic states, 6 runs (165 to 180 atoms): 62 to 224 s each on 16 vCPUs (AMD EPYC, Intel Xeon).", "optB88-vdW single point, with a search for lower electronic states, 6 runs (165 to 180 atoms): 60 to 224 s each on 16 vCPUs (AMD EPYC, Intel Xeon).", "HSE06-D3(BJ) single point, with a search for lower electronic states, 5 runs (165 to 180 atoms): 454 to 1,898 s each on 16 vCPUs (AMD EPYC, Intel Xeon).", "a run of the DFT code that needed more memory, 3 runs (177 to 180 atoms): 612 to 1,794 s each on 16 vCPUs (AMD EPYC).", "ωB97M-V single point, with a search for lower electronic states, 3 runs (177 to 180 atoms): 1,597 to 4,285 s each on 32 vCPUs (AMD EPYC, Intel Xeon).", "anneals by molecular dynamics, and relaxations with a learned potential, and not DFT (165 atoms): 55 s on one shared H100.", "rev-vdW-DF2 single point of a molecule in the DFT code, with a search for lower electronic states, 2 runs (3 to 15 atoms): 9 to 38 s each on 8 vCPUs (AMD EPYC, Intel Xeon).", "optB88-vdW single point of a molecule in the DFT code, with a search for lower electronic states, 2 runs (3 to 15 atoms): 16 to 38 s each on 8 vCPUs (AMD EPYC, Intel Xeon).", "HSE06-D3(BJ) single point of a molecule in the DFT code, with a search for lower electronic states, 2 runs (3 to 15 atoms): 10 to 48 s each on 8 vCPUs (AMD EPYC, Intel Xeon).", "ωB97M-V single point of a molecule in the DFT code, with a search for lower electronic states, 2 runs (3 to 15 atoms): 44 to 103 s each on 8 vCPUs (AMD EPYC, Intel Xeon).", "HSE06-D3(BJ) single point, with a search for lower electronic states (177 atoms): 27 s on one H100.", "ωB97M-V single point, with a search for lower electronic states, 2 runs (165 to 180 atoms): 3,006 to 7,477 s each on 16 vCPUs (Intel Xeon).", "r²SCAN+rVV10 force constants by finite differences in the DFT code, 7 runs (165 to 180 atoms): 422 to 1,850 s each on 16 vCPUs (AMD EPYC, Intel Xeon).", "r²SCAN+rVV10 force constants by finite differences in the DFT code, 2 runs (3 to 15 atoms): 57 to 1,562 s each on 8 vCPUs (AMD EPYC, Intel Xeon)."]}